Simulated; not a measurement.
{"formula": "La8CuGa2", "space_group": "C2/m", "property": "relaxed structure and formation energy", "method": {"name": "r²SCAN", "program": "dft", "known_error": "On alloys and other crystals with few anions or none in our tests, it missed measured formation enthalpies by 0.05 eV per atom and volumes by 1.5% on average. Its competing phases and elements may have used any of our builds. Put on one zero, their energies agreed within 0.13 meV per atom in nine of ten, but about one magnetic run in fifty ended in another state."}, "notes": ["The hull is built from a list of measured and predicted phases of these elements, in the same method. Most of those were relaxed by a learned potential and then loosely by DFT, which in a few left the potential's cell as it was.", "In our tests the cohesive energies of 22 transition metals missed by 0.4 eV per atom on average, and a compound carries its elements' errors in proportion.", "The states at the Fermi level are averaged over about 0.1 eV.", "A label such as La1 counts that element's sites, in the structure's order.", "The formation energy is relative to double hcp La, fcc Cu and α-Ga.", "Our list of phases has no other structure of this formula, so none was compared."], "structure": {"cell": {"a": 19.453, "b": 5.15, "c": 6.898, "beta": 105.33}, "sites": [["La", "4i", 0.0907, 0, 0.4543], ["La", "4i", 0.1581, 0, 0.9717], ["La", "4i", 0.2883, 0, 0.7067], ["La", "4i", 0.4834, 0, 0.2105], ["Cu", "2a", 0, 0, 0], ["Ga", "4i", 0.3207, 0, 0.2744]], "relaxed_in": "r²SCAN", "before_relaxation": {"source": "a calculated one from the Alexandria database", "space_group": "C2/m", "cell": {"a": 19.259, "b": 5.17, "c": 6.957, "beta": 104.93}, "sites": [["La", "4i", 0.0913, 0, 0.4583], ["La", "4i", 0.1581, 0, 0.9723], ["La", "4i", 0.2908, 0, 0.7012], ["La", "4i", 0.483, 0, 0.2164], ["Cu", "2a", 0, 0, 0], ["Ga", "4i", 0.3192, 0, 0.2706]]}}, "values": {"formation_energy_eV_per_atom": -0.29, "energy_above_hull_meV_per_atom": 18, "cohesive_energy_eV_per_atom": 4.02, "band_gap_eV": 0.0, "states_at_fermi_level_per_eV_per_atom": 0.87, "unenhanced_sommerfeld_coefficient_mJ_per_K2_per_mol_of_atoms": 2.06, "density_g_per_cm3": 6.55, "volume_Å3_per_atom": 30.3, "magnetic_order": "none", "dimensions_of_bonding": 3, "is_polar": false, "nearest_neighbours_Å": {"La–Cu": 3.02, "La–Ga": 3.17}, "neighbours": {"La1": "1 Cu at 3.16 Å, 2 Ga at 3.38 Å and 10 La at 3.46 to 3.98 Å", "La2": "1 Cu at 3.13 Å, 3 Ga (2 at 3.17 and 1 at 3.30 Å) and 7 La at 3.38 to 3.89 Å", "La3": "4 Ga (1 at 3.21, 2 at 3.36 and 1 at 3.80 Å) and 8 La at 3.38 to 3.85 Å", "La4": "2 Cu at 3.02 Å, 8 La at 3.14 to 3.98 Å and 1 Ga at 3.31 Å", "Cu": "8 La (4 at 3.02, 2 at 3.13 and 2 at 3.16 Å) [cube]", "Ga": "10 La (9 at 3.17 to 3.38 and 1 at 3.80 Å)"}, "lowest_mixture_of_other_formulas": [{"formula": "La3Ga", "space_group": "P2_1/c", "share_of_atoms": 0.727, "formation_energy_eV_per_atom": -0.38, "structure_is_from": "our own calculations"}, {"formula": "La2Cu", "space_group": "Pnma", "share_of_atoms": 0.273, "formation_energy_eV_per_atom": -0.115, "structure_is_by_analogy": true}], "energy_above_that_mixture_meV_per_atom": 18}, "notes_on_the_results": {"notes": ["DFT reaches this structure both by itself and after a learned potential has taken the relaxation's first steps. No distortion of lower symmetry was looked for, except any that an order of spins or orbitals brings, so the crystal may be unstable against one.", "No lower state came from starting with parallel or opposed spins."]}, "run_times": {"relaxation_and_ground_state": ["The learned potential PET-MAD, first guess at the structure, which DFT may not use (11 atoms): 17 s on 4 vCPUs (AMD EPYC).", "r²SCAN single point, 3 runs (11 atoms): from 19 s (120 k-points, light settings) to 45 s (36 k-points, spin-polarised) on 4 vCPUs (AMD EPYC), summing to 1.7 min.", "r²SCAN single point, 16 runs (11 atoms): from 16 s to 32 s (both of those: 120 k-points, spin-polarised, light settings) on 16 vCPUs (AMD EPYC), summing to 5.6 min.", "r²SCAN relaxation, 4 runs (11 atoms): from 12 s (120 k-points, 2 steps) to 80 s (144 k-points, spin-polarised, 9 steps) on 16 vCPUs, summing to 2.8 min.", "r²SCAN single point with band energies (11 atoms, 144 k-points, bands at 225 k-points): 28 s on 16 vCPUs (AMD EPYC).", "Together these used 2.5 vCPU-hours."]}}